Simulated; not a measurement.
{"formula": "CaCd5O6", "space_group": "C2/m", "property": "orbital make-up of the electronic states", "method": {"name": "r²SCAN, with Löwdin's projections of the states", "program": "our DFT code", "known_error": "In our tests on 61 crystals, our DFT code and VASP agreed within 0.05 eV on a centre and 1 point on a share nine times in ten, but another choice of orbitals often changes a share by 10 to 60% of itself, and typically moves a centre by 0.1 eV, or by 0.3 for an early metal's d and 0.7 for a metal's p."}, "notes": ["Our DFT code projects the states on free atoms' orbitals, made orthogonal by Löwdin's method, and our own script averages over energy, so counts and shares are approximate.", "A shell's centre is the mean energy of the middle 80% of its filled states, over all its element's atoms, and its marks are the means around their 10% and 90% points. Its count includes its share of the bonds, so a formally empty shell has one too.", "What a shell has below the lowest energy that is counted, as in the 2s bands of N, O and F, is left out, so its count can be short.", "In our tests against measurement (in arXiv:1505.05245 and arXiv:2007.11150), r²SCAN put the d states of Zn and Cd 1.6 to 3.2 eV too high.", "Energies are from the valence-band top, and states are counted down to −12 eV, or −17 for Cd 4d. A shell may have gaps between its marks, so its centre is a mean and needn't be a level. Weight in a distant band can pull a mark far out, and the centre too.", "The shares of the highest filled and the lowest empty state are means over any states that are degenerate with them. Those within 0.3 eV can differ, since a flatter band nearby can outweigh that state.", "The empty d shell of Ca is projected on for the shares, and not for the counts.", "The d shell of Ca is wide enough to take in part of the neighbours' states, so its weight in the filled states can be too high.", "The remaining notes are on the crystal's structure and ground state.", "The gap of an oxide of Zn, Cd, In or tetravalent Sn in r²SCAN is often half the real one."], "caution": "Some of these results are doubtful; see the notes after them.", "structure": {"cell": {"a": 5.777, "b": 10.01, "c": 5.776, "beta": 109.4}, "sites": [["Ca", "2a", 0, 0, 0], ["Cd", "2d", 0, 0.5, 0.5], ["Cd", "4g", 0, 0.3336, 0], ["Cd", "4h", 0, 0.1685, 0.5], ["O", "4i", 0.2508, 0, 0.7475], ["O", "8j", 0.2492, 0.3325, 0.7509]], "relaxed_in": "r²SCAN", "starting_structure": "a calculated one from the Open Quantum Materials Database"}, "values": {"filled_shells": {"Cd 4d": {"electrons_per_atom": 9.9, "centre_eV": -6.72, "lower_mark_eV": -7.2, "upper_mark_eV": -5.4}, "O 2p": {"electrons_per_atom": 5.3, "centre_eV": -1.99, "lower_mark_eV": -5.1, "upper_mark_eV": -0.5}}, "shares_within_0.3_eV_of_the_valence_band_top_percent": {"O 2p": 86, "Cd 4d": 12, "Ca 3d": 1, "the rest": 2}, "shares_within_0.3_eV_of_the_conduction_band_bottom_percent": {"O 2p": 15, "the rest": 85}, "shares_of_the_highest_filled_state_percent": {"O 2p": 87, "Cd 4d": 12, "the rest": 1}, "shares_of_the_lowest_empty_state_percent": {"O 2p": 9, "Cd 4d": 1, "the rest": 91}}, "ground_state": {"method": "r²SCAN", "program": "our DFT code", "energy_above_hull_meV_per_atom": 0, "magnetic_order": "none"}, "notes_on_the_results": {"notes": ["The rest of the states lies in shells that aren't named, such as most elements' outer s, or in no orbital, as between the atoms. At the conduction-band bottom it is so large that the named shells are a poor description. Most metals' empty p shells aren't projected on, so their neighbours' counts and shares take in part of that weight."]}, "run_times": {"this_property": ["Our DFT code, r²SCAN single point with density of states, 2 runs (12 atoms, 6×6×6 k-mesh, 1,440-point k-mesh for the density of states): 20 to 23 s each on 16 vCPUs (AMD EPYC).", "Of these, the runs added for the analysis of the shells (methods run: r²SCAN) used 5.3 vCPU-minutes.", "Of these, the runs added for the analysis of the band edges (methods run: r²SCAN) used 6.1 vCPU-minutes.", "A calculation may also rest on runs that weren't added for it."]}}